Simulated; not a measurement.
{"formula": "Li4FeSnO6", "space_group": "C2", "property": "refractive index and optical absorption", "method": {"name": "r²SCAN+U by independent particles, moved to HSE06's gap, without excitons, local fields, phonons or spin–orbit coupling", "program": "dft", "known_error": "We have no test on magnets, and in our tests on 54 other crystals with direct gaps over 1.2 eV, it missed the refractive index measured below the gap by 3% on average."}, "notes": ["HSE06 can hold up moments and open a false gap in a compound that is really a metal, as many with one d electron or a mixed valence are.", "The onsets share the error of HSE06's gap. In our tests on 44 magnetic insulators of 3d metals, HSE06 missed the measured gap, mostly an edge of absorption, by 0.7 eV on average, and was usually too wide.", "The remaining notes are on the crystal's structure and ground state.", "In our tests on oxides, the gap in r²SCAN with a U missed measured ones by 0.5 eV on average, and was about as often too wide as too narrow.", "r²SCAN+U can choose the wrong magnetic order, or give one to a crystal that really has none."], "caution": "Some of these results are doubtful; see the notes after them.", "structure": {"cell": {"a": 5.093, "b": 9.041, "c": 5.077, "beta": 108.25}, "sites": [["Li", "2a", 0, 0, 0], ["Li", "2a", 0, 0.3109, 0], ["Li", "2a", 0, 0.6724, 0], ["Li", "2b", 0, 0.1564, 0.5], ["Fe", "2b", 0, 0.8258, 0.5], ["Sn", "2b", 0, 0.4958, 0.5], ["O", "4c", 0.2304, 0.83, 0.2795], ["O", "4c", 0.2298, 0.6612, 0.7389], ["O", "4c", 0.2472, 0.9759, 0.7393]], "relaxed_in": "r²SCAN+U (U = 2.5 eV on Fe)", "starting_structure": "a calculated one from the Open Quantum Materials Database"}, "values": {"refractive_index_at_long_wavelengths": 2.18, "electronic_permittivity": 4.75, "refractive_index_at_589_nm": 2.12, "refractive_index_at_589_nm_by_polarisation": {"at 43° from c": 1.77, "along b": 2.0, "at 24° from a": 2.51}, "birefringence_at_long_wavelengths": 0.221, "birefringence_at_589_nm": 0.746, "abbe_number": null, "onset_of_direct_absorption_at_1_per_μm_eV": 1.74, "onset_above_band_gap_eV": 0.22, "onset_of_direct_absorption_at_10_per_μm_eV": 1.88, "direct_absorption_at_589_nm_per_μm": 0.81, "efficiency_of_an_ideal_solar_cell_0.5_μm_thick_by_direct_absorption_percent": 15.0}, "ground_state": {"method": "r²SCAN+U", "program": "dft", "energy_above_hull_meV_per_atom": 25, "magnetic_order": "antiferromagnetic"}, "notes_on_the_results": {"notes": ["Every transition is moved up by 1.09 eV, which makes the least direct gap 1.74 eV, as in HSE06. The band gap in HSE06 is 1.52 eV, and without phonons nothing is absorbed between the two.", "The transition across r²SCAN+U's least direct gap is weak: its Kane energy 2|p|²/m is 0.02 eV, as a mean over polarisations. No transition at that point up to 3.0 eV higher has a mean Kane energy of 1 eV.", "The polarisations' onsets lie close together: their spread, from where one reaches 1 per μm to where all do, is 0.03 eV.", "Up to 9 eV, the mean ε₂, smoothed by 0.1 eV, has 5 peaks, of which the lowest in energy and the most prominent are 1.5 at 1.9 eV, 4.2 at 3.0 eV, 3.8 at 4.4 eV and 4.3 at 5.4 eV.", "Light of 589 nm lies above the direct gap, so the index there is the real part of a complex one, which we haven't tested and which can change fast with the wavelength. The mean index rises by 0.2059 from 656 to 486 nm, for an Abbe number of 5.5, which doesn't count, since the crystal absorbs at or near those wavelengths.", "Sunlight (AM1.5G) offers 28.3 mA/cm² above the band gap of 1.52 eV, of which a film 500 nm thick on a mirror, with no reflection at its front, absorbs 13.5 by direct transitions. With only the radiative loss of a perfect absorber with that gap, a film's efficiency would be 15.0%. That is as uncertain as the absorption near the edge.", "The shift exceeds the gap that it corrects, so the strength of the absorption near the edge is uncertain. Where that absorption is strong, the index is uncertain too, even at long wavelengths. In a magnet one shift for all transitions is crude, and those within an ion's own shell, which colour many such crystals, are missing."]}, "run_times": {"this_property": ["HSE06 single point with band energies (24 atoms, 36 k-points, bands at 7 k-points, spin-polarised): 72 s on 16 vCPUs (Intel Xeon).", "r²SCAN+U single point with independent-particle optics (24 atoms, 192 k-points, 96-point k-mesh for the optics, 145 bands, k·p interpolation between the k-points, spin-polarised): 1.7 min on 16 vCPUs (Intel Xeon).", "r²SCAN+U single point with independent-particle optics (24 atoms, 192 k-points, 1 k-point for the optics, 39 empty bands, spin-polarised): 71 s on 16 vCPUs (Intel Xeon).", "Together these used 66 vCPU-minutes."]}}